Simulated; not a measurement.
{"fragment": "SiHI2", "formula": "SiHI2", "covered_by": "O*, 12 in the cell, or 12.3 a nm²", "face": "CsCl-type RuSi(110)", "about": "Part of a network of reactions for the thermal atomic layer deposition of RuSi on itself. The slab was cut from the crystal at rev-vdW-DF2's lattice (a = 2.931 Å), and is 6.3 Å thick, with its lowest 50% of atoms held and Ru and Si outermost. In rev-vdW-DF2 it had the lowest surface energy of 8 endings of 5 low-index faces that aren't polar, each in its smallest cell, at chemical potentials midway between those of the film's equilibria with its two neighbouring solids. In rev-vdW-DF2's tests of this slab with Cl, CO and an adatom, a finer k-mesh than the energies' moved an energy of adsorption by up to 0.03 eV (1.5%), a wider cell (where the site was the same) by 0.02 eV (1.1%), and more held layers by 0.04 eV (2.2%), where the percentages are of those energies' mean size. The film is taken to be this form of the crystal, though it may grow in another, or be amorphous.", "method": "Plane-wave PAW DFT in our DFT code. rev-vdW-DF2 made the structures and vibrations, from starts that learned potentials proposed, and r²SCAN+rVV10, optB88-vdW and RPBE are single points on those structures. optB88-vdW is close kin to rev-vdW-DF2, so their agreement shows little. RPBE has no dispersion, so it binds large fragments too weakly, to the slab and to each other. A star marks what is adsorbed. Energies are electronic, with no zero-point energy unless they say so. PET-MAD ran with D3 dispersion. The slab is Ru32Si32, with its lowest 32 atoms held, in a cell of 0.97 nm² by 22.5 Å, with a dipole correction. Its k-mesh is 2×2 shifted for structures and 3×3 for energies, which are extrapolated from a Gaussian smearing of 0.2 eV. Each energy had a search for lower electronic states. rev-vdW-DF2's also tested for a magnet, and the other methods have spin only where it found one. In a bond or a structure the slab's atoms are marked (s) and the layer's (l), and z is from the slab's highest atom under the layer alone. Atoms count as bonded within 1.22 times the sum of their covalent radii plus 0.1 Å, and hollows of different stacking aren't told apart. Wavenumbers are with the slab held still, so by the reduced mass the stretch of a bond to one of its atoms is too low, by up to about half where that atom is much the lighter. The layer is held still too, so the stretch of a heavy atom's bond to one of its light atoms can be several times too low. The layer's copies are spectators, and whatever the equation names is added to them. Every structure has that same count, which stay whole on the slab but are arranged anew, and its energy is taken against the layer alone, as its own search arranged it, which needn't be the lowest way. What is added can squeeze the spectators into the rest of a small cell, which can cost more than on a wide face at this coverage. Only a metal atom that is added, bare or in a complex, may bond to spectators, and not if one of its ligands is their like. Any other bond to one counts as another species, and so as another step. Whether such a layer would form, or last at a process's temperature, isn't tested here.", "the_layer_alone_in_rev-vdW-DF2": {"copies_by_their_bonds": {"O to 2 Si": 6, "O to 2 Ru and 1 Si": 4, "O to 1 Ru and 2 Si": 2}, "it_rebuilds_the_face": "It moves atoms of the slab by up to about 1.5 Å."}, "known_errors": ["Against 9 binding energies of H, O and small molecules on Ru, Rh and Ir, derived from measurements, the mean absolute error was 0.33 eV (29% of the mean size) in rev-vdW-DF2, 0.49 (43%) in r²SCAN+rVV10, 0.33 (29%) in optB88-vdW and 0.29 (25%) in RPBE. In rev-vdW-DF2, all of them were too strong. RPBE's error is mostly that of NH₃ and two alkanes, which it binds too weakly or not at all. In rev-vdW-DF2, 7 differences between them of over 0.2 eV (0.61 on average) were 25% off, and 100% had the right sign. So rev-vdW-DF2 missed our pass mark (0.2 eV and 25%, with differences under 50% off and 85% right in sign). Trends between faces are barely tested. No measured case had a halogen, a precursor or a large ligand, or was on Mo or a compound.", "That check is of clean faces. Among spectators only two values were checked, water's binding among O on Ru and CO's barrier to burning among O on Rh (with 0.44 of a layer, against the measured 0.5), and the mean absolute error was 0.18 eV (20% of the mean size) in rev-vdW-DF2, 0.33 (37%) in r²SCAN+rVV10, 0.18 (21%) in optB88-vdW and 0.27 (30%) in RPBE. These are too few for a pass.", "A lower arrangement may exist. A fragment that is no step's reactant has seldom had such a start.", "Of 161 random states and tops on covered faces, a search twice as long from another seed found one lower by over 0.1 eV for 29 (18%), by 1.12 eV at most, and only a higher one for 25. It found one for 1 of the 2 that had none.", "In 14 random cases with no spin in the narrower cells, VASP's r²SCAN+rVV10 gave the saddles' heights over their two ends within 0.008 eV of this program's on average (1.0% of their mean size), and 0.04 eV at worst."], "search": "The learned potential PET-MAD relaxed 128 starts, and then 128 changes to the lowest. Some were set aside, as it bonded to a spectator (49 starts); one of the slab's atoms left its site (12 starts); two spectators came within bonding distance (1 start); it broke up (1 start). Another learned potential relaxed the lowest again. DFT relaxed 4 of the proposed structures.", "reaction": "2 HI(g) + SiH4(g) → SiHI2* + 2.5 H2(g)", "its_energy_eV": {"covered": {"rev-vdW-DF2": -1.78, "r²SCAN+rVV10": -1.91, "optB88-vdW": -1.87, "RPBE": -0.33, "range": "1.58 eV, 107% of their mean size (0.13 eV without RPBE)", "signs": "agree"}, "clean": {"rev-vdW-DF2": -3.5, "r²SCAN+rVV10": -3.64, "optB88-vdW": -3.44, "RPBE": -2.15}}, "rise_from_the_clean_face_eV": {"rev-vdW-DF2": 1.72, "r²SCAN+rVV10": 1.73, "optB88-vdW": 1.58, "RPBE": 1.82, "range": "0.24 eV, 14% of their mean size (0.15 eV without RPBE)", "signs": "agree"}, "in_rev-vdW-DF2": {"bonded": "Si to 1 Ru and 1 Si; I to 1 Ru", "bonded_on_the_clean_face": "I to 1 Ru (×2); Si to 1 Ru", "bonds_to_the_slab_Å": {"Si2–Ru(s)": [2.37], "Si2–Si(s)": [2.87], "I4–Ru(s)": [2.99]}, "own_bonds_Å": {"I1–Si2": 2.48, "Si2–H3": 1.49, "Si2–I4": 2.74}, "bader_charge_e": 0.16, "bader_charges_e": {"I1": -0.43, "Si2": 1.42, "H3": -0.62, "I4": -0.22}, "work_function_eV": {"the_layer_alone": 5.44, "with_it": 5.46}, "wavenumbers_cm-1": "31 44 55 67 77 96 214 247 371 688 788 2122", "to_the_nearest_spectators_Å": ["Si2–O(l) 3.06", "I4–O(l) 3.26", "I4–O(l) 3.32"], "structure_Å": "I1 0.00 0.00 2.56; Si2 -2.01 -0.39 1.16; H3 -3.05 -0.37 2.23; I4 -2.21 -3.11 1.31; Si(s) -4.58 0.65 0.39; Ru(s) -2.42 0.55 -0.98; Ru(s) -1.11 -4.04 -1.31; O(l) -3.99 1.94 1.33; O(l) 0.61 -3.10 -0.32; O(l) -4.24 -5.33 -0.10"}, "notes_on_the_results": {"doubts": ["SiHI2*, with the layer, moves an atom of the slab by about 2.08 Å, so it doesn't simply lie on the face as that was cut."]}, "run_times": ["a search for a fragment's layers with the learned potential PET-MAD (84 atoms): 2,364 s on 16 vCPUs (AMD EPYC).", "anneals by molecular dynamics, and relaxations with a learned potential, and not DFT (76 atoms): 105 s on one shared H100.", "relaxations with a learned potential, and not DFT, 2 runs (76 to 80 atoms): 1 to 3 s each on one shared H100.", "rev-vdW-DF2 relaxation of a slab in our DFT code, 8 runs (76 to 80 atoms): 59 to 346 s each on 16 vCPUs (AMD EPYC, Intel Xeon).", "rev-vdW-DF2 single point on a slab in our DFT code, with a search for lower electronic states, 5 runs (76 to 80 atoms): 40 to 552 s each on 16 vCPUs (AMD EPYC, Intel Xeon).", "a search for a fragment's poses with the learned potential PET-MAD (68 atoms): 401 s on 16 vCPUs (AMD EPYC).", "a search for a fragment's poses among spectators with the learned potential PET-MAD (80 atoms): 699 s on 16 vCPUs (AMD EPYC).", "r²SCAN+rVV10 single point on a slab in our DFT code, with a search for lower electronic states, 3 runs (76 to 80 atoms): 117 to 195 s each on 16 vCPUs (AMD EPYC, Intel Xeon).", "optB88-vdW single point on a slab in our DFT code, with a search for lower electronic states, 3 runs (76 to 80 atoms): 47 to 132 s each on 16 vCPUs (AMD EPYC, Intel Xeon).", "RPBE single point on a slab in our DFT code, with a search for lower electronic states, 3 runs (76 to 80 atoms): 35 to 41 s each on 16 vCPUs (AMD EPYC, Intel Xeon).", "rev-vdW-DF2 force constants of an adsorbate by finite differences in our DFT code (80 atoms): 285 s on 16 vCPUs (AMD EPYC)."]}